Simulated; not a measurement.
{"formula": "Mg3Sb2", "space_group": "Ia-3", "property": "orbital make-up of the electronic states", "method": {"name": "r²SCAN+rVV10, with Löwdin's projections of the states", "program": "our DFT code", "known_error": "In our tests on 61 crystals, our DFT code and VASP agreed within 0.05 eV on a centre and 1 point on a share nine times in ten, but another choice of orbitals often changes a share by 10 to 60% of itself, and typically moves a centre by 0.1 eV, or by 0.3 for an early metal's d and 0.7 for a metal's p."}, "notes": ["Our DFT code projects the states on free atoms' orbitals, made orthogonal by Löwdin's method, and our own script averages over energy, so counts and shares are approximate.", "A shell's centre is the mean energy of the middle 80% of its filled states, over all its element's atoms, and its marks are the means around their 10% and 90% points. Its count includes its share of the bonds, so a formally empty shell has one too.", "Energies are from the valence-band top, and states are counted down to −17 eV. A shell may have gaps between its marks, so its centre is a mean and needn't be a level. Weight in a distant band can pull a mark far out, and the centre too.", "The shares of the highest filled and the lowest empty state are means over any states that are degenerate with them. Those within 0.3 eV can differ, since a flatter band nearby can outweigh that state.", "These states are calculated without spin–orbit coupling, which would split Sb 5p.", "The remaining notes are on the crystal's structure and ground state.", "The gap in r²SCAN+rVV10 is typically 20 to 30% too narrow, by our tests.", "With spin–orbit coupling a gap in r²SCAN+rVV10 is usually too narrow, so it needn't be nearer the real one than the gap without."], "caution": "Some of these results are doubtful; see the notes after them.", "structure": {"cell": {"a": 13.268}, "sites": [["Mg", "48e", 0.1099, 0.1334, 0.6279], ["Sb", "8a", 0, 0, 0], ["Sb", "24d", 0.2662, 0, 0.25]], "relaxed_in": "r²SCAN+rVV10", "starting_structure": "a calculated one from the Materials Project"}, "values": {"filled_shells": {"Sb 5s": {"electrons_per_atom": 1.8, "centre_eV": -8.78, "lower_mark_eV": -9.3, "upper_mark_eV": -6.8}, "Sb 5p": {"electrons_per_atom": 5.0, "centre_eV": -1.8, "lower_mark_eV": -3.7, "upper_mark_eV": -0.5}}, "shares_within_0.3_eV_of_the_valence_band_top_percent": {"Sb 5p": 96, "the rest": 4}, "shares_within_0.3_eV_of_the_conduction_band_bottom_percent": {"Sb 5p": 3, "Sb 5s": 1, "the rest": 97}, "shares_of_the_highest_filled_state_percent": {"Sb 5p": 98, "the rest": 2}, "shares_of_the_lowest_empty_state_percent": {"Sb 5p": 1, "Sb 5s": 1, "the rest": 98}}, "ground_state": {"method": "r²SCAN+rVV10", "program": "our DFT code", "energy_above_hull_meV_per_atom": 0, "magnetic_order": "none"}, "notes_on_the_results": {"notes": ["The rest of the states lies in shells that aren't named, such as most elements' outer s, or in no orbital, as between the atoms. At the conduction-band bottom it is so large that the named shells are a poor description. Most metals' empty p shells aren't projected on, so their neighbours' counts and shares take in part of that weight.", "The remaining notes are on the crystal's structure and ground state.", "The ground state's band edges weren't searched for again with spin–orbit coupling, so its gap with that may be too wide."]}, "run_times": {"this_property": ["Our DFT code, r²SCAN+rVV10 single point with density of states (40 atoms, 3×3×3 k-mesh, 6×6×6 k-mesh for the density of states): 2.0 min on 16 vCPUs (Intel Xeon)."]}}